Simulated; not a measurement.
{"formula": "Nb2Co3Ru3", "space_group": "Pmmm", "property": "orbital make-up of the electronic states", "method": {"name": "r²SCAN, with Löwdin's projections of the states", "program": "our DFT code", "known_error": "In our tests on 61 crystals, our DFT code and VASP agreed within 0.05 eV on a centre and 1 point on a share nine times in ten, but another choice of orbitals often changes a share by 10 to 60% of itself, and typically moves a centre by 0.1 eV, or by 0.3 for an early metal's d and 0.7 for a metal's p."}, "notes": ["Our DFT code projects the states on free atoms' orbitals, made orthogonal by Löwdin's method, and our own script averages over energy, so counts and shares are approximate.", "A shell's centre is the mean energy of the middle 80% of its filled states, over all its element's atoms, and its marks are the means around their 10% and 90% points. Its count includes its share of the bonds, so a formally empty shell has one too.", "Energies are from the Fermi level, and states are counted down to −12 eV, or −17 for Nb 4d. A shell may have gaps between its marks, so its centre is a mean and needn't be a level. Weight in a distant band can pull a mark far out, and the centre too.", "Densities of states are of both spins, and are converged to about 5%, except beside narrow peaks and in dips. Those at the Fermi level are averaged over about 0.1 eV, so beside a steep edge they take in its tail.", "The rest of the states lies in shells that aren't named, such as most elements' outer s, or in no orbital, as between the atoms. Most metals' empty p shells aren't projected on, so their neighbours' counts and shares take in part of that weight.", "The remaining notes are on the crystal's structure and ground state.", "r²SCAN puts the magnetic metals Cr, Fe and Co too low in energy beside many of their compounds, so one that has been made can seem unstable, most of all where that element is among its competing phases.", "r²SCAN can give a metal moments that are too large, or that the real one lacks, and can choose the wrong order."], "values": {"filled_shells": {"Nb 4d": {"electrons_per_atom": 4.2, "centre_eV": -3.02, "lower_mark_eV": -5.1, "upper_mark_eV": -0.8}, "Co 3d": {"electrons_per_atom": 7.7, "centre_eV": -2.38, "lower_mark_eV": -4.3, "upper_mark_eV": -0.8}, "Ru 4d": {"electrons_per_atom": 7.3, "centre_eV": -2.84, "lower_mark_eV": -4.9, "upper_mark_eV": -0.7}}, "states_at_the_fermi_level_per_eV_per_atom": 0.83, "mean_states_per_eV_per_atom_in_ranges_from_the_fermi_level": {"−1.5 to 0 eV": 1.19, "−0.3 to 0 eV": 0.85, "0 to 0.3 eV": 0.69, "0 to 1.5 eV": 0.72}, "shares_at_the_fermi_level_percent": {"Ru 4d": 41, "Co 3d": 34, "Nb 4d": 13, "the rest": 12}, "states_at_the_fermi_level_per_eV_per_atom_of_its_element": {"Nb 4d": 0.42, "Co 3d": 0.75, "Ru 4d": 0.91}}, "structure": {"cell": {"a": 3.739, "b": 3.842, "c": 7.522}, "sites": [["Nb", "2q", 0, 0, 0.2497], ["Co", "1b", 0.5, 0, 0], ["Co", "2t", 0.5, 0.5, 0.2456], ["Ru", "1d", 0.5, 0, 0.5], ["Ru", "1e", 0, 0.5, 0], ["Ru", "1g", 0, 0.5, 0.5]], "relaxed_in": "r²SCAN", "starting_structure": "a calculated one from the Alexandria database"}, "ground_state": {"method": "r²SCAN", "program": "our DFT code", "energy_above_hull_meV_per_atom": 89, "magnetic_order": "antiferromagnetic"}, "notes_on_the_results": {"notes": ["Within 1.5 eV of the Fermi level the density of states, per eV and atom and averaged over about 0.1 eV, is highest (1.59) at −1.20 eV. Within 1.5 eV of the Fermi level it is lowest (0.50) at +1.15 eV."]}, "run_times": {"this_property": ["Our DFT code, r²SCAN single point with density of states (16 atoms, 225 k-points, 1,377-point k-mesh for the density of states, spin-polarised): 65 s on 16 vCPUs (AMD EPYC)."]}}